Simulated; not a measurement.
{"formula": "Zn2ScSbO6", "space_group": "R3", "property": "spin–orbit splittings at the band edges", "method": {"name": "r²SCAN with spin–orbit coupling", "program": "dft", "known_error": "In our tests on 11 semiconductors with no atom heavier than tellurium, r²SCAN's split-off energies were typically 5% under the measured ones (in Carrier and Wei, arXiv:cond-mat/0403409), while its gaps are usually too narrow, and its spin splittings have had only one test against measurement (Sakano et al., arXiv:1205.3005)."}, "notes": ["The bands, and so the gap, were made self-consistent with spin–orbit coupling, with no atom moved.", "Coordinates of k are in the reciprocal axes of the conventional cell.", "The remaining notes are on the crystal's structure and ground state.", "The gap in r²SCAN is typically 20 to 30% too narrow, by our tests."], "values": {"r²SCAN_gap_without_the_coupling_eV": 3.35, "r²SCAN_gap_with_the_coupling_eV": 3.34, "valence_top_at": "near k = (0, 0, 0.25)", "conduction_bottom_at": "Γ", "valence_spin_splitting_meV": 17, "valence_spin_splitting_coefficient_α_eV_Å": 0.07, "conduction_spin_splitting_meV": 0, "conduction_spin_splitting_coefficient_α_eV_Å": "under 0.05"}, "structure": {"cell": {"a": 5.23, "c": 14.038}, "sites": [["Zn", "3a", 0, 0, 0], ["Zn", "3a", 0, 0, 0.4947], ["Sc", "3a", 0, 0, 0.2173], ["Sb", "3a", 0, 0, 0.7124], ["O", "9b", 0.0327, 0.3396, 0.7845], ["O", "9b", 0.0414, 0.6777, 0.2891]], "relaxed_in": "r²SCAN", "starting_structure": "a calculated one, made by putting other elements into a structure from the Materials Project or the Crystallography Open Database and relaxing it with the learned potential PET-OMat"}, "ground_state": {"method": "r²SCAN", "program": "dft", "energy_above_hull_meV_per_atom": 8, "magnetic_order": "none"}, "notes_on_the_results": {"notes": ["Without the coupling, neither edge is a threefold level that lies clear of the other bands, so no split-off energy is given.", "Spins at the valence edge: the band's two branches lie 17 meV apart. The edge lies 0.112 Å⁻¹ from Γ, where time reversal makes them meet, and 4.3 meV higher than the band there. Near Γ they part by 2αk, with a linear coefficient α of 0.07 eV Å along [0 0 1] and next to nothing across it. The spins keep mostly to one axis, along [0 0 1]. Their component along it makes up 100% of their squared length, with each direction of k weighted by its splitting squared. But the spin–orbit field that splits the branches keeps less to one axis than the spins do, since they follow it more fully along some axes than along others. The field's share, which is the largest α² over the sum of α² along α's three principal axes, is 93%, and counts as the overall share. Rashba's pattern makes up 0% of the spins' squared length, with the same weights.", "Spins at the conduction edge: the band's two branches lie within 1 meV of each other. Near Γ they have no splitting that is linear in k, or one with a coefficient under 0.05 eV Å. The fit gives about 0.014, which is too small to be resolved here."]}, "run_times": {"this_property": ["r²SCAN+SOC single point with band energies (10 atoms, 98 k-points, with a search for the band edges over many further k-points): 18 s on 16 vCPUs (AMD EPYC)."]}}